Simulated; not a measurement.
{"formula": "BaSeO3", "space_group": "Pnma", "property": "dielectric response", "method": {"name": "r²SCAN perturbation theory, at 0 K", "program": "dft", "known_error": "In our tests against measurements, in r²SCAN, electronic permittivities of main-group and closed-shell compounds were typically 4% too high (65 crystals), and static ones under 20 were 4% off (85, mostly measured at room temperature)."}, "notes": ["The indices and the reflectance, at normal incidence, hold well below the gap and above the vibrations, and the polarisability is by Clausius and Mossotti's relation. A single permittivity is a mean over directions, and the single index and the reflectance follow from the mean electronic permittivity. The principal indices are listed lowest first, and the birefringence is their spread.", "Tensors have x along a and y in the plane of a and b, and a Born tensor is that of the atom at its site's listed position, with a row for each direction of the field. An element's sites are numbered in the structure's order.", "The listed frequencies are harmonic, at Γ and transverse, with each degenerate set given once. Stability away from Γ wasn't calculated.", "The remaining notes are on the crystal's structure and ground state.", "The gap in r²SCAN is typically 20 to 30% too narrow, by our tests."], "structure": {"cell": {"a": 13.129, "b": 5.657, "c": 4.711}, "sites": [["Ba", "4c", 0.1461, 0.25, 0.0324], ["Se", "4c", 0.419, 0.25, 0.9977], ["O", "4c", 0.4408, 0.25, 0.6417], ["O", "8d", 0.1616, 0.5169, 0.5361]], "relaxed_in": "r²SCAN", "starting_structure": "a calculated one from the Alexandria database"}, "values": {"static_permittivity": 9.21, "electronic_permittivity": 3.19, "ionic_permittivity": 6.02, "refractive_index": 1.79, "principal_refractive_indices": [1.756, 1.796, 1.808], "birefringence": 0.052, "reflectance_below_the_gap": 0.08, "electronic_polarisability_Å3_per_formula_unit": 8.82, "static_permittivity_tensor": [[8.41, 0, 0], [0, 11.4, 0], [0, 0, 7.88]], "electronic_permittivity_tensor": [[3.08, 0, 0], [0, 3.27, 0], [0, 0, 3.22]], "born_charges_e": [{"site": "Ba", "mean": 2.73, "tensor": [[2.75, 0, 0.06], [0, 2.66, 0], [-0.04, 0, 2.77]]}, {"site": "Se", "mean": 2.36, "tensor": [[1.88, 0, -0.68], [0, 2.85, 0], [-0.58, 0, 2.36]]}, {"site": "O1", "mean": -1.67, "tensor": [[-1.27, 0, 0.68], [0, -1.26, 0], [0.15, 0, -2.47]]}, {"site": "O2", "mean": -1.71, "tensor": [[-1.68, 0.27, -0.03], [0.73, -2.12, 0.06], [-0.24, 0.3, -1.33]]}], "infrared_active_frequencies_cm-1": [52, 91, 96, 121, 122, 125, 130, 162, 177, 208, 211, 367, 381, 395, 431, 448, 708, 722, 739, 793, 810], "permittivity_that_each_adds": [0.01, 1.76, 0.0, 0.02, 0.87, 0.96, 0.55, 0.25, 0.36, 0.23, 0.04, 0.09, 0.09, 0.07, 0.14, 0.08, 0.24, 0.06, 0.16, 0.03, 0.0], "other_optical_frequencies_cm-1": [46, 46, 50, 69, 70, 86, 87, 91, 100, 100, 107, 111, 132, 151, 152, 156, 158, 177, 180, 184, 186, 195, 364, 365, 368, 379, 392, 442, 461, 711, 728, 731, 733, 738, 803, 804], "highest_polar_longitudinal_frequency_cm-1": 812}, "ground_state": {"method": "r²SCAN", "program": "dft", "energy_above_hull_meV_per_atom": 0, "magnetic_order": "none"}, "notes_on_the_results": {"notes": ["Of the 6.02 that the ions add to the mean permittivity, 1.76 comes from the vibration at 91 cm⁻¹ (kinetic energy 37% O, 36% Ba and 26% Se), 0.96 from that at 125 cm⁻¹ (47% Ba, 36% Se and 16% O) and 0.87 from that at 122 cm⁻¹ (47% Ba, 32% Se and 21% O). The polar vibrations' mean frequency, weighted by what each adds and taken over inverse squares, is 123 cm⁻¹.", "The lowest optical vibration's kinetic energy is 45% Se, 31% Ba and 24% O, and the highest one's 87% O and 13% Se.", "The structure's symmetry forbids piezoelectricity."]}, "run_times": {"this_property": ["r²SCAN DFPT Γ-point phonons, permittivity and Born charges with their ground state (20 atoms, 24 k-points, further k-points of its own for the field's response): 48 s on 16 vCPUs (Intel Xeon)."]}}